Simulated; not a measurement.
{"formula": "Sr3CaY3Te8", "space_group": "R-3m", "property": "orbital make-up of the electronic states", "method": {"name": "r²SCAN+rVV10, with Löwdin's projections of the states", "program": "our DFT code", "known_error": "In our tests on 61 crystals, our DFT code and VASP agreed within 0.05 eV on a centre and 1 point on a share nine times in ten, but another choice of orbitals often changes a share by 10 to 60% of itself, and typically moves a centre by 0.1 eV, or by 0.3 for an early metal's d and 0.7 for a metal's p."}, "notes": ["Our DFT code projects the states on free atoms' orbitals, made orthogonal by Löwdin's method, and our own script averages over energy, so counts and shares are approximate.", "A shell's centre is the mean energy of the middle 80% of its filled states, over all its element's atoms, and its marks are the means around their 10% and 90% points. Its count includes its share of the bonds, so a formally empty shell has one too.", "Energies are from the Fermi level, and states are counted down to −17 eV. A shell may have gaps between its marks, so its centre is a mean and needn't be a level. Weight in a distant band can pull a mark far out, and the centre too.", "Densities of states are of both spins, and are converged to about 5%, except beside narrow peaks and in dips. Those at the Fermi level are averaged over about 0.1 eV, so beside a steep edge they take in its tail.", "The rest of the states lies in shells that aren't named, such as most elements' outer s, or in no orbital, as between the atoms. Most metals' empty p shells aren't projected on, so their neighbours' counts and shares take in part of that weight.", "The empty d shells of Sr and Ca are projected on for the shares, and not for the counts.", "The d shells of Sr, Ca and Y are wide enough to take in part of the neighbours' states, so their weight in the filled states and at the Fermi level can be too high.", "These states are calculated without spin–orbit coupling, which would split Te 5p."], "structure": {"cell": {"a": 8.902, "c": 22.539}, "sites": [["Sr", "9d", 0.5, 0, 0.5], ["Ca", "3a", 0, 0, 0], ["Y", "9e", 0.5, 0, 0], ["Te", "6c", 0, 0, 0.2561], ["Te", "18h", 0.1614, 0.8386, 0.5885]], "relaxed_in": "r²SCAN+rVV10", "starting_structure": "a calculated one from the Alexandria database"}, "values": {"filled_shells": {"Y 4d": {"electrons_per_atom": 1.9, "centre_eV": null, "lower_mark_eV": null, "upper_mark_eV": -1.1}, "Te 5s": {"electrons_per_atom": 1.8, "centre_eV": -11.83, "lower_mark_eV": -12.6, "upper_mark_eV": -11.5}, "Te 5p": {"electrons_per_atom": 5.0, "centre_eV": -3.45, "lower_mark_eV": -4.7, "upper_mark_eV": -2.2}}, "states_at_the_fermi_level_per_eV_per_atom": 0.23, "mean_states_per_eV_per_atom_in_ranges_from_the_fermi_level": {"−1.5 to 0 eV": 0.044, "−0.3 to 0 eV": 0.19, "0 to 0.3 eV": 0.3, "0 to 1.5 eV": 0.46}, "shares_at_the_fermi_level_percent": {"Y 4d": 60, "Sr 4d": 26, "Te 5p": 6, "Ca 3d": 2, "the rest": 5}, "states_at_the_fermi_level_per_eV_per_atom_of_its_element": {"Sr 4d": 0.31, "Ca 3d": 0.066, "Y 4d": 0.7, "Te 5s": 0.001, "Te 5p": 0.028}}, "ground_state": {"method": "r²SCAN+rVV10", "program": "our DFT code", "energy_above_hull_meV_per_atom": 41, "magnetic_order": "none"}, "notes_on_the_results": {"notes": ["Part of Y 4d lies far down, among the s bands, which pull its lower mark down to −9.7 eV, and can pull its centre too, which comes out at −3.88 eV, so neither is given as a value.", "Within 1.5 eV of the Fermi level the density of states, per eV and atom and averaged over about 0.1 eV, is highest (0.77) at +1.40 eV. Unaveraged, it is under 0.002, as in a gap or a very light band, from about −1.60 to −0.50 eV.", "The remaining notes are on the crystal's structure and ground state.", "The ground state's Fermi level lies about 0.5 eV above a gap of about 1.1 eV, with 1 electron between them for every 15 atoms."]}, "run_times": {"this_property": ["Our DFT code, r²SCAN+rVV10 single point with density of states, 2 runs (15 atoms, 5×5×5 k-mesh, 9×9×9 k-mesh for the density of states): 53 to 54 s each on 16 vCPUs (AMD EPYC).", "Of these, the runs added for the analysis of the shells (methods run: r²SCAN+rVV10) used 14 vCPU-minutes.", "Of these, the runs added for the analysis of the Fermi level (methods run: r²SCAN+rVV10) used 14 vCPU-minutes.", "A calculation may also rest on runs that weren't added for it."]}}